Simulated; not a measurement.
{"formula": "MnAl2O4", "space_group": "Fd-3m", "property": "surface energy and band edges", "of": {"face": "(1 1 0)", "terminations": ["O, with Al at 0.19 Å beneath it as cut", "MnAlO2, with O at 1.26 Å beneath it as cut"]}, "method": {"name": "r²SCAN+U (U = 1.7 eV on Mn) on a slab", "program": "dft"}, "notes": ["The cut breaks 16.8 Al–O (1.93 Å) and 4.2 Mn–O (2.01 Å) bonds per nm², for the two new faces together.", "The slab's two sides differ, so its energy and stress are their means, and any pair of numbers is in the order of the terminations.", "With a U, the d or f electrons at a face may have several states, and no other was sought.", "The slab is bare and stoichiometric. A learned potential (PET-OMat) chose its cut.", "The remaining notes are on the crystal's structure and ground state.", "In our tests on oxides of divalent Mn or Ni, the gap in r²SCAN with a U was mostly too narrow, by up to 1.8 eV.", "r²SCAN+U can choose the wrong magnetic order, or give one to a crystal that really has none."], "caution": "Some of these results are doubtful; see the notes after them.", "values": {"mean_surface_energy_J_per_m2": null, "ionisation_energy_eV": null, "electron_affinity_eV": null}, "structure": {"origin_choice": 2, "cell": {"a": 8.209}, "sites": [["Mn", "8a", 0.125, 0.125, 0.125], ["Al", "16d", 0.5, 0.5, 0.5], ["O", "32e", 0.2665, 0.2665, 0.2665]], "relaxed_in": "r²SCAN+U (U = 1.7 eV on Mn)", "starting_structure": "a calculated one from the Materials Project", "slab": {"atoms": 84, "thickness_A": 17.4, "surface_cell": {"a": 5.8, "b": 8.21, "gamma": 90.0}}}, "ground_state": {"method": "r²SCAN+U", "program": "dft", "energy_above_hull_meV_per_atom": 0, "magnetic_order": "antiferromagnetic"}, "notes_on_the_results": {"notes": ["As cut, the slab has an electric field inside, from a polar cut or from charge that passes between its sides, and it wasn't relaxed. Another termination of this face needn't have one. Such a field tilts a slab's levels, and makes its energy depend on its thickness. So its figures are unreliable, and none is given as a value."], "on_the_method": {"known_error": "None applies, since it gives no value."}}, "run_times": {"this_property": ["The learned potential PET-OMat, first guess at the structure, which DFT may not use (14 atoms): 9 s on 4 vCPUs (AMD EPYC).", "The learned potential PET-OMat, screening and relaxations of candidate slabs, 5 runs: from 81 s (at most 96 atoms, 1 face) to 6.5 min (at most 96 atoms, 6 faces) on 16 vCPUs (AMD EPYC), summing to 18 min.", "r²SCAN+U single point, 15 runs (spin-polarised): from 23 s (56 atoms, 6 k-points, cell with vacuum) to 17 min (84 atoms, 70 k-points, cell with vacuum) on 16 vCPUs (AMD EPYC), summing to 41 min.", "r²SCAN+U single point, 4 runs (spin-polarised): from 27 s (28 atoms, 48 k-points) to 30 s (14 atoms, 80 k-points) on 4 vCPUs (AMD EPYC), summing to 1.9 min.", "r²SCAN+U single point, 3 runs (spin-polarised, cell with vacuum): from 8.8 min (140 atoms, 50 k-points) to 10 min (112 atoms, 60 k-points) on 32 vCPUs (AMD EPYC), summing to 29 min.", "r²SCAN+U relaxation in a fixed cell, 4 runs (6 k-points, spin-polarised, cell with vacuum): from 32 s (56 atoms, 5 steps) to 5.2 min (140 atoms, 8 steps) on 16 vCPUs, summing to 9.4 min.", "r²SCAN+U single point with band energies, 2 runs (bands at 22 k-points, spin-polarised, cell with vacuum): 2.6 min (84 atoms, 12 k-points) and 7.4 min (140 atoms, 8 k-points) on 16 vCPUs (AMD EPYC).", "r²SCAN+U single point with band energies (14 atoms, 4×4×4 k-mesh, bands at 1 k-point, spin-polarised): 11 s on 4 vCPUs (AMD EPYC).", "HSE06 single point (14 atoms, 4×4×4 k-mesh, spin-polarised): 15 s on 16 vCPUs (Intel Xeon 6975P-C).", "HSE06 single point (84 atoms, 6 k-points, spin-polarised, cell with vacuum): 60 min on 32 vCPUs (AMD EPYC).", "HSE06 single point (56 atoms, 6 k-points, spin-polarised, cell with vacuum): 28 min on 16 vCPUs (AMD EPYC).", "Together these used 76 vCPU-hours.", "These runs were for 5 cuts of its faces together."]}}